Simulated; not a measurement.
{"material": "amorphous Nb₀.₉B₀.₁O₂.₄ on SiGe", "family": "amorphous insulators on silicon, germanium and other cubic channels", "design": {"channel": "SiGe", "host": "Nb", "guest": "B", "share": 0.1, "nitrogen": 0}, "what": "one periodic stack of amorphous Nb₀.₉B₀.₁O₂.₄ and SiGe(001), with two interfaces", "formula": "Nb31B3Ge44O98Si44", "method": "A stack is periodic, with two abrupt interfaces on SiGe(001), and has no native oxide, interlayer, hydrogen or fixed charge. The insulator has just enough extra anions to take the electrons of the faces' cut bonds. The channel is an unstrained, ordered cell of eight atoms, and not a random alloy. The insulator was melted and quenched between the faces by the learned potential PET-MAD, with every mass set to 25 u, under restraints that keep the channel whole, its back bonds free of anions, the anions apart and the film unpolarised. Then r²SCAN relaxed it for up to about eight steps at one k-point, with the channel's inner planes held, and lined up the two sides by the potentials at their atoms. The insulator's edges are medians over 6 cells of the glass alone, which PET-MAD quenched and r²SCAN relaxed. They are from PBE0 with 1/ε∞ of exact exchange, in one snapshot of PET-MAD's zero-point and 300 K vibrations. The channel's edges are HSE06's at r²SCAN's lattice, with the valence edge raised as spin–orbit coupling raises r²SCAN's. The code is our DFT code, but for the channel's lattice and spin–orbit shift and the glass's ε∞, which are VASP's.", "check_against_measurements": {"summary": "This method failed its check, against internal photoemission from one group on 12 channels and photoemission from seven groups on silicon. Between channels, a change in the insulator's conduction edge over the channel's valence edge was 0.68 eV off (root mean square), where 0.5 was allowed and predicting no change gives 0.70. A change of insulator was 0.69 eV off for electrons, against 0.64, and 0.87 for holes, against 0.92. Without silica, both were about twice as far off as predicting no change. Against internal photoemission, the conduction edges of insulators other than silica lay 0.5 eV too low on silicon, on average, and 0.5 eV too high on germanium. Barriers for holes were 0.7 eV too high on average, and Al₂O₃'s and HfO₂'s on silicon 0.9 to 2.3 eV too high. Nine of the alloy channels weren't compared, SiGe among them. The channel's gap, which the barrier for electrons subtracts, is unchecked, as are the density, the permittivity and the bonds.", "properties": {}}, "caveats": ["The potential feels no long-range field, and it sets where the ions near the interface end up, and so the interface's dipole. Melting eight pairs again in r²SCAN moved their mean barriers by up to 0.7 eV, and the standard errors leave that out.", "A stack has a gap if r²SCAN gives it over 0.3 eV at its one k-point. The others are averaged in, and the mean is unsound if they are the majority.", "By our own rule, a cell is partly crystallised if its cations' strongest Bragg peak is over half a perfect crystal's. Glassy ones have 0.15 to 0.4 of it, and some lie between.", "The hybrid's gaps of these glasses can miss those of real films by about 2 eV either way. Silica's is 9.9 eV against a measured 8.9 (Afanas'ev and Stesmans, 2000)."], "this_stack": {"electron_barrier_ev": null, "hole_barrier_ev": null, "r2scan_gap_at_one_k_point_ev": 0.053}, "mean_of_all_stacks": {"electron_barrier_ev": null, "hole_barrier_ev": null, "percent_with_a_gap": 40.0}, "partly_crystallised": false, "strongest_bragg_peak_of_the_cations": 0.191, "mean_atom_of_the_channel_faces": {"bonds_to_insulator_anions": 2.125, "bonds_to_insulator_cations": 0.0, "bonds_along_the_face": 0.0, "share_with_under_four_bonds": 0.0}, "largest_force_left_ev_angstrom": 0.405, "quench_ps": 13.8, "structure_from_learned_potential": {"lattice_angstrom": [[11.106, 0.0, 0.0], [0.0, 11.106, 0.0], [0.0, 0.0, 37.437]], "sites_fractional": [["Si", 0.9924, 0.979, 0.3749], ["Ge", 0.2555, 0.273, 0.372], ["Si", 0.9766, 0.4733, 0.3729], ["Ge", 0.2643, 0.7645, 0.3709], ["Si", 0.49, 0.9549, 0.3757], ["Ge", 0.7815, 0.2629, 0.365], ["Si", 0.4398, 0.4941, 0.3817], ["Ge", 0.7721, 0.7884, 0.3725], ["Si", 0.1145, 0.3768, 0.3336], ["Ge", 0.3897, 0.1221, 0.3413], ["Si", 0.1222, 0.8759, 0.3354], ["Ge", 0.3801, 0.6214, 0.3341], ["Si", 0.6324, 0.3673, 0.3325], ["Ge", 0.8924, 0.1121, 0.3343], ["Si", 0.6235, 0.8758, 0.3327], ["Ge", 0.8801, 0.6276, 0.3385], ["Si", 0.0035, 0.247, 0.2965], ["Ge", 0.2509, 0.0061, 0.2998], ["Si", 0.003, 0.7485, 0.2983], ["Ge", 0.2449, 0.5003, 0.2973], ["Si", 0.5015, 0.2461, 0.2983], ["Ge", 0.7474, 0.0035, 0.2968], ["Si", 0.5056, 0.747, 0.2968], ["Ge", 0.7473, 0.5107, 0.2985], ["Si", 0.1223, 0.125, 0.2596], ["Ge", 0.3778, 0.375, 0.2596], ["Si", 0.1223, 0.625, 0.2596], ["Ge", 0.3778, 0.875, 0.2596], ["Si", 0.6223, 0.125, 0.2596], ["Ge", 0.8778, 0.375, 0.2596], ["Si", 0.6223, 0.625, 0.2596], ["Ge", 0.8778, 0.875, 0.2596], ["Si", 0.0027, 0.0, 0.2225], ["Ge", 0.2472, 0.25, 0.2225], ["Si", 0.0027, 0.5, 0.2225], ["Ge", 0.2472, 0.75, 0.2225], ["Si", 0.5027, 0.0, 0.2225], ["Ge", 0.7472, 0.25, 0.2225], ["Si", 0.5027, 0.5, 0.2225], ["Ge", 0.7472, 0.75, 0.2225], ["Si", 0.1223, 0.375, 0.1854], ["Ge", 0.3778, 0.125, 0.1854], ["Si", 0.1223, 0.875, 0.1854], ["Ge", 0.3778, 0.625, 0.1854], ["Si", 0.6223, 0.375, 0.1854], ["Ge", 0.8778, 0.125, 0.1854], ["Si", 0.6223, 0.875, 0.1854], ["Ge", 0.8778, 0.625, 0.1854], ["Si", 0.0027, 0.25, 0.1483], ["Ge", 0.2472, 0.0, 0.1483], ["Si", 0.0027, 0.75, 0.1483], ["Ge", 0.2472, 0.5, 0.1483], ["Si", 0.5027, 0.25, 0.1483], ["Ge", 0.7472, 0.0, 0.1483], ["Si", 0.5027, 0.75, 0.1483], ["Ge", 0.7472, 0.5, 0.1483], ["Si", 0.1223, 0.125, 0.1112], ["Ge", 0.3778, 0.375, 0.1112], ["Si", 0.1223, 0.625, 0.1112], ["Ge", 0.3778, 0.875, 0.1112], ["Si", 0.6223, 0.125, 0.1112], ["Ge", 0.8778, 0.375, 0.1112], ["Si", 0.6223, 0.625, 0.1112], ["Ge", 0.8778, 0.875, 0.1112], ["Si", 0.0024, 0.0051, 0.0736], ["Ge", 0.2412, 0.2538, 0.0754], ["Si", 0.0004, 0.5034, 0.0723], ["Ge", 0.2491, 0.7492, 0.0734], ["Si", 0.5028, 0.9968, 0.0735], ["Ge", 0.7495, 0.2496, 0.0749], ["Si", 0.493, 0.5142, 0.0775], ["Ge", 0.7481, 0.7459, 0.0722], ["Si", 0.1279, 0.3833, 0.0364], ["Ge", 0.3704, 0.1248, 0.0408], ["Si", 0.1226, 0.8764, 0.0371], ["Ge", 0.4049, 0.6545, 0.0374], ["Si", 0.6143, 0.3843, 0.0463], ["Ge", 0.8894, 0.1426, 0.0361], ["Si", 0.6167, 0.868, 0.0351], ["Ge", 0.8785, 0.6222, 0.0314], ["Si", 0.0349, 0.2449, 0.9967], ["Ge", 0.2332, 0.0222, 1.0], ["Si", 0.9831, 0.7834, 0.9985], ["Ge", 0.2882, 0.5005, 0.0065], ["Si", 0.4737, 0.2818, 0.0131], ["Ge", 0.7688, 0.9934, 0.005], ["Si", 0.5776, 0.7439, 0.9826], ["Ge", 0.7203, 0.4882, 0.0001], ["O", 0.5682, 0.2125, 0.9869], ["O", 0.4844, 0.5433, 0.9155], ["O", 0.4153, 0.0066, 0.7706], ["O", 0.3061, 0.9765, 0.9591], ["O", 0.3413, 0.3293, 0.4791], ["O", 0.4462, 0.7838, 0.537], ["O", 0.1547, 0.1252, 0.6101], ["Nb", 0.4409, 0.7756, 0.6689], ["Nb", 0.4184, 0.9193, 0.9249], ["O", 0.4228, 0.394, 0.8592], ["Nb", 0.5889, 0.0843, 0.7682], ["O", 0.8864, 0.4273, 0.8126], ["B", 0.6137, 0.8477, 0.4287], ["O", 0.2343, 0.5623, 0.8871], ["O", 0.3194, 0.641, 0.5902], ["O", 0.5417, 0.349, 0.4387], ["Nb", 0.0498, 0.8883, 0.7127], ["O", 0.0342, 0.5325, 0.4078], ["O", 0.3233, 0.7813, 0.9054], ["O", 0.831, 0.1847, 0.826], ["Nb", 0.9141, 0.1042, 0.7772], ["Nb", 0.9272, 0.6415, 0.711], ["Nb", 0.5621, 0.7211, 0.5035], ["Nb", 0.6982, 0.9177, 0.9193], ["O", 0.9762, 0.015, 0.7375], ["O", 0.693, 0.7248, 0.5257], ["O", 0.5858, 0.2454, 0.7818], ["O", 0.5697, 0.8213, 0.4622], ["O", 0.5222, 0.661, 0.7665], ["O", 0.3804, 0.3963, 0.7822], ["O", 0.9059, 0.8038, 0.6943], ["O", 0.5639, 0.0393, 0.8209], ["O", 0.041, 0.2189, 0.7848], ["O", 0.2116, 0.7093, 0.4119], ["Nb", 0.5953, 0.5619, 0.731], ["O", 0.5631, 0.3988, 0.3758], ["Nb", 0.6519, 0.2052, 0.9434], ["O", 0.8907, 0.8938, 0.9949], ["Nb", 0.1468, 0.6038, 0.8424], ["O", 0.1438, 0.3993, 0.6129], ["O", 0.325, 0.0444, 0.6655], ["O", 0.4629, 0.8916, 0.7039], ["O", 0.8248, 0.7916, 0.907], ["O", 0.8417, 0.2708, 0.7612], ["O", 0.5096, 0.6413, 0.6917], ["Nb", 0.1224, 0.4354, 0.6626], ["Nb", 0.4329, 0.4714, 0.4613], ["O", 0.6313, 0.3537, 0.8377], ["Nb", 0.3802, 0.7752, 0.5841], ["O", 0.8033, 0.2248, 0.9183], ["O", 0.0589, 0.6843, 0.4739], ["O", 0.0326, 0.75, 0.9588], ["O", 0.9482, 0.2599, 0.5827], ["Nb", 0.4042, 0.0038, 0.8312], ["O", 0.059, 0.7372, 0.7358], ["B", 0.5994, 0.3239, 0.4084], ["O", 0.5288, 0.5491, 0.4946], ["O", 0.1708, 0.3931, 0.7498], ["O", 0.6139, 0.6021, 0.9854], ["O", 0.0563, 0.3103, 0.6799], ["O", 0.3845, 0.0012, 0.8809], ["O", 0.6846, 0.8162, 0.9619], ["O", 0.3169, 0.6164, 0.8216], ["O", 0.3241, 0.2048, 0.7248], ["Nb", 0.4558, 0.3125, 0.8182], ["O", 0.2959, 0.5634, 0.4679], ["Nb", 0.0233, 0.3921, 0.7763], ["O", 0.1113, 0.4735, 0.8136], ["O", 0.9566, 0.5129, 0.7464], ["O", 0.4706, 0.5647, 0.4182], ["O", 0.0214, 0.0693, 0.8712], ["O", 0.3322, 0.4016, 0.3933], ["Nb", 0.1023, 0.265, 0.5832], ["O", 0.3742, 0.8728, 0.3856], ["O", 0.5731, 0.9521, 0.4121], ["Nb", 0.3283, 0.3673, 0.7309], ["Nb", 0.338, 0.6232, 0.9219], ["O", 0.3829, 0.3745, 0.9932], ["O", 0.7748, 0.0277, 0.8864], ["O", 0.2604, 0.5696, 0.9633], ["O", 0.9323, 0.5519, 0.9327], ["O", 0.273, 0.4452, 0.6875], ["O", 0.2234, 0.9765, 0.8269], ["Nb", 0.0797, 0.9207, 0.8421], ["Nb", 0.5832, 0.4535, 0.8815], ["O", 0.569, 0.8468, 0.8984], ["O", 0.6836, 0.2407, 0.4032], ["O", 0.3654, 0.1761, 0.8248], ["O", 0.1045, 0.1458, 0.4638], ["O", 0.4955, 0.4282, 0.7227], ["O", 0.6917, 0.7674, 0.4138], ["Nb", 0.1374, 0.5992, 0.4451], ["O", 0.0834, 0.9366, 0.6634], ["O", 0.1275, 0.1367, 0.9861], ["O", 0.6777, 0.4763, 0.7707], ["O", 0.0628, 0.8405, 0.8882], ["O", 0.0092, 0.5666, 0.6736], ["O", 0.2162, 0.9498, 0.7261], ["O", 0.8867, 0.8907, 0.3895], ["O", 0.1577, 0.2744, 0.5342], ["O", 0.0573, 0.0526, 0.4074], ["Nb", 0.8838, 0.1587, 0.8728], ["O", 0.5494, 0.0359, 0.9338], ["O", 0.9841, 0.3182, 0.9626], ["O", 0.5666, 0.2934, 0.9114], ["O", 0.2843, 0.7812, 0.6616], ["O", 0.4459, 0.8302, 0.8269], ["O", 0.0073, 0.616, 0.8708], ["O", 0.1026, 0.423, 0.47], ["Nb", 0.2107, 0.9886, 0.6352], ["O", 0.5681, 0.5944, 0.8476], ["Nb", 0.7508, 0.3546, 0.7967], ["Nb", 0.8867, 0.3937, 0.9248], ["Nb", 0.1781, 0.2904, 0.4836], ["O", 0.8796, 0.3719, 0.3855], ["O", 0.1912, 0.2256, 0.4143], ["Nb", 0.367, 0.0272, 0.7207], ["O", 0.9616, 0.9759, 0.8091], ["O", 0.7377, 0.4611, 0.8979], ["O", 0.7506, 0.0411, 0.767], ["O", 0.5, 0.7996, 0.6212], ["O", 0.7417, 0.3735, 0.9646], ["O", 0.2645, 0.9011, 0.5943], ["O", 0.7548, 0.6084, 0.714], ["O", 0.7469, 0.0491, 0.96], ["B", 0.1156, 0.1374, 0.4272], ["Nb", 0.4678, 0.6729, 0.8151], ["O", 0.1108, 0.7581, 0.8238], ["Nb", 0.969, 0.7178, 0.9114], ["O", 0.5391, 0.0995, 0.7216], ["O", 0.9576, 0.3226, 0.8845], ["O", 0.4545, 0.7672, 0.9596]]}, "structure_after_r2scan": {"lattice_angstrom": [[11.106, 0.0, 0.0], [0.0, 11.106, 0.0], [0.0, 0.0, 37.437]], "sites_fractional": [["Si", 0.9938, 0.9779, 0.3729], ["Ge", 0.2557, 0.2696, 0.3675], ["Si", 0.9772, 0.4698, 0.3709], ["Ge", 0.2646, 0.7596, 0.3687], ["Si", 0.4877, 0.9531, 0.3727], ["Ge", 0.7799, 0.2605, 0.3626], ["Si", 0.4408, 0.4911, 0.3795], ["Ge", 0.7711, 0.7886, 0.3699], ["Si", 0.1145, 0.3752, 0.3316], ["Ge", 0.3907, 0.1212, 0.3399], ["Si", 0.1233, 0.8729, 0.3344], ["Ge", 0.3823, 0.6196, 0.3327], ["Si", 0.6336, 0.3651, 0.3301], ["Ge", 0.894, 0.1114, 0.3331], ["Si", 0.6232, 0.8753, 0.3307], ["Ge", 0.8811, 0.6276, 0.338], ["Si", 0.0024, 0.2469, 0.2952], ["Ge", 0.251, 0.0043, 0.2989], ["Si", 0.0021, 0.7484, 0.2974], ["Ge", 0.2453, 0.4997, 0.2962], ["Si", 0.5002, 0.2456, 0.2971], ["Ge", 0.7483, 0.0034, 0.2958], ["Si", 0.5052, 0.7465, 0.2956], ["Ge", 0.7481, 0.5106, 0.2979], ["Si", 0.1223, 0.125, 0.2596], ["Ge", 0.3778, 0.375, 0.2596], ["Si", 0.1223, 0.625, 0.2596], ["Ge", 0.3778, 0.875, 0.2596], ["Si", 0.6223, 0.125, 0.2596], ["Ge", 0.8778, 0.375, 0.2596], ["Si", 0.6223, 0.625, 0.2596], ["Ge", 0.8778, 0.875, 0.2596], ["Si", 0.0027, 0.0, 0.2225], ["Ge", 0.2472, 0.25, 0.2225], ["Si", 0.0027, 0.5, 0.2225], ["Ge", 0.2472, 0.75, 0.2225], ["Si", 0.5027, 0.0, 0.2225], ["Ge", 0.7472, 0.25, 0.2225], ["Si", 0.5027, 0.5, 0.2225], ["Ge", 0.7472, 0.75, 0.2225], ["Si", 0.1223, 0.375, 0.1854], ["Ge", 0.3778, 0.125, 0.1854], ["Si", 0.1223, 0.875, 0.1854], ["Ge", 0.3778, 0.625, 0.1854], ["Si", 0.6223, 0.375, 0.1854], ["Ge", 0.8778, 0.125, 0.1854], ["Si", 0.6223, 0.875, 0.1854], ["Ge", 0.8778, 0.625, 0.1854], ["Si", 0.0027, 0.25, 0.1483], ["Ge", 0.2472, 0.0, 0.1483], ["Si", 0.0027, 0.75, 0.1483], ["Ge", 0.2472, 0.5, 0.1483], ["Si", 0.5027, 0.25, 0.1483], ["Ge", 0.7472, 0.0, 0.1483], ["Si", 0.5027, 0.75, 0.1483], ["Ge", 0.7472, 0.5, 0.1483], ["Si", 0.1223, 0.125, 0.1112], ["Ge", 0.3778, 0.375, 0.1112], ["Si", 0.1223, 0.625, 0.1112], ["Ge", 0.3778, 0.875, 0.1112], ["Si", 0.6223, 0.125, 0.1112], ["Ge", 0.8778, 0.375, 0.1112], ["Si", 0.6223, 0.625, 0.1112], ["Ge", 0.8778, 0.875, 0.1112], ["Si", 0.0024, 0.0043, 0.0732], ["Ge", 0.2477, 0.2488, 0.0744], ["Si", 0.0031, 0.5005, 0.0727], ["Ge", 0.2496, 0.7477, 0.0735], ["Si", 0.5032, 0.9971, 0.0733], ["Ge", 0.7514, 0.2469, 0.0746], ["Si", 0.4963, 0.5092, 0.0768], ["Ge", 0.7479, 0.7474, 0.0728], ["Si", 0.1289, 0.3771, 0.0362], ["Ge", 0.3821, 0.1272, 0.037], ["Si", 0.1257, 0.8768, 0.0369], ["Ge", 0.4005, 0.6469, 0.0363], ["Si", 0.6184, 0.3797, 0.0448], ["Ge", 0.8877, 0.1384, 0.0342], ["Si", 0.6175, 0.8691, 0.035], ["Ge", 0.8829, 0.6265, 0.0336], ["Si", 0.0368, 0.2405, 0.9967], ["Ge", 0.2344, 0.0217, 0.9999], ["Si", 0.9878, 0.779, 0.9992], ["Ge", 0.289, 0.4884, 0.0067], ["Si", 0.4873, 0.2825, 0.0067], ["Ge", 0.7719, 0.9836, 0.0041], ["Si", 0.5554, 0.7362, 0.9867], ["Ge", 0.7234, 0.5059, 0.0048], ["O", 0.5747, 0.2223, 0.9767], ["O", 0.4769, 0.5347, 0.9173], ["O", 0.4056, 0.0007, 0.772], ["O", 0.2941, 0.9705, 0.9576], ["O", 0.346, 0.3289, 0.4785], ["O", 0.53, 0.7911, 0.5407], ["O", 0.18, 0.0889, 0.6069], ["Nb", 0.4659, 0.7695, 0.6697], ["Nb", 0.401, 0.907, 0.9233], ["O", 0.4085, 0.3966, 0.8583], ["Nb", 0.6138, 0.0793, 0.7679], ["O", 0.8748, 0.4019, 0.8043], ["B", 0.6122, 0.849, 0.4262], ["O", 0.2346, 0.5649, 0.8878], ["O", 0.3943, 0.6357, 0.5868], ["O", 0.54, 0.3467, 0.4358], ["Nb", 0.0505, 0.8727, 0.7074], ["O", 0.0363, 0.5206, 0.4067], ["O", 0.3121, 0.7762, 0.9035], ["O", 0.8073, 0.1784, 0.8289], ["Nb", 0.9026, 0.0735, 0.7723], ["Nb", 0.926, 0.6274, 0.7079], ["Nb", 0.5984, 0.7186, 0.4995], ["Nb", 0.6904, 0.8939, 0.9213], ["O", 0.9693, 0.0005, 0.7314], ["O", 0.748, 0.7069, 0.5069], ["O", 0.5599, 0.2364, 0.7838], ["O", 0.5712, 0.8232, 0.4599], ["O", 0.5276, 0.6428, 0.7667], ["O", 0.377, 0.4008, 0.7798], ["O", 0.9138, 0.7861, 0.6871], ["O", 0.5676, 0.0339, 0.8191], ["O", 0.9956, 0.2196, 0.7744], ["O", 0.2109, 0.7006, 0.4093], ["Nb", 0.5983, 0.5443, 0.7312], ["O", 0.5657, 0.3981, 0.3732], ["Nb", 0.6288, 0.1631, 0.9324], ["O", 0.8873, 0.8792, 0.9912], ["Nb", 0.1475, 0.6017, 0.8444], ["O", 0.1245, 0.357, 0.6147], ["O", 0.3463, 0.0222, 0.6642], ["O", 0.4614, 0.8679, 0.7093], ["O", 0.8257, 0.7941, 0.906], ["O", 0.7645, 0.1962, 0.7609], ["O", 0.5216, 0.6286, 0.6885], ["Nb", 0.1043, 0.4013, 0.6639], ["Nb", 0.4387, 0.4711, 0.4606], ["O", 0.6169, 0.3601, 0.835], ["Nb", 0.4466, 0.7803, 0.5855], ["O", 0.7859, 0.2249, 0.9245], ["O", 0.0586, 0.6815, 0.4708], ["O", 0.0396, 0.7387, 0.9601], ["O", 0.9586, 0.1924, 0.5801], ["Nb", 0.4088, 0.0024, 0.8302], ["O", 0.0615, 0.7255, 0.7315], ["B", 0.5987, 0.3213, 0.4061], ["O", 0.539, 0.5527, 0.4918], ["O", 0.1757, 0.3686, 0.7507], ["O", 0.6025, 0.5972, 0.9883], ["O", 0.0373, 0.2802, 0.6836], ["O", 0.3892, 0.9998, 0.8804], ["O", 0.6645, 0.7982, 0.9622], ["O", 0.31, 0.6159, 0.8193], ["O", 0.3353, 0.1884, 0.7232], ["Nb", 0.4404, 0.3135, 0.8173], ["O", 0.2994, 0.5586, 0.4654], ["Nb", 0.0293, 0.3919, 0.7765], ["O", 0.1067, 0.4692, 0.8162], ["O", 0.9686, 0.5045, 0.7443], ["O", 0.4694, 0.5609, 0.4161], ["O", 0.9834, 0.0506, 0.8724], ["O", 0.3327, 0.3975, 0.3882], ["Nb", 0.108, 0.2225, 0.5833], ["O", 0.3714, 0.8722, 0.3826], ["O", 0.5697, 0.9526, 0.4093], ["Nb", 0.3305, 0.352, 0.7292], ["Nb", 0.3373, 0.621, 0.9252], ["O", 0.3877, 0.3719, 0.9894], ["O", 0.7187, 0.0464, 0.8917], ["O", 0.2535, 0.56, 0.9638], ["O", 0.9311, 0.5495, 0.9311], ["O", 0.258, 0.4175, 0.6856], ["O", 0.2195, 0.9755, 0.8315], ["Nb", 0.0773, 0.9162, 0.8441], ["Nb", 0.5722, 0.4454, 0.8821], ["O", 0.5574, 0.8337, 0.8994], ["O", 0.6825, 0.2368, 0.401], ["O", 0.3585, 0.1705, 0.8241], ["O", 0.12, 0.1433, 0.4611], ["O", 0.4891, 0.4187, 0.7187], ["O", 0.6904, 0.7685, 0.4111], ["Nb", 0.1391, 0.5912, 0.4432], ["O", 0.1069, 0.9061, 0.6592], ["O", 0.1288, 0.1337, 0.9848], ["O", 0.6777, 0.4428, 0.7646], ["O", 0.0668, 0.8352, 0.8905], ["O", 0.9959, 0.5383, 0.6706], ["O", 0.2167, 0.94, 0.7232], ["O", 0.885, 0.8918, 0.3864], ["O", 0.1632, 0.2576, 0.5344], ["O", 0.0584, 0.0469, 0.4064], ["Nb", 0.8589, 0.1571, 0.876], ["O", 0.5336, 0.0145, 0.9375], ["O", 0.9888, 0.3116, 0.9617], ["O", 0.5565, 0.2767, 0.9033], ["O", 0.3144, 0.7765, 0.6511], ["O", 0.4447, 0.8272, 0.8244], ["O", 0.0043, 0.6181, 0.8715], ["O", 0.1106, 0.416, 0.4704], ["Nb", 0.2445, 0.9533, 0.6333], ["O", 0.5564, 0.5921, 0.8483], ["Nb", 0.7328, 0.323, 0.7972], ["Nb", 0.8757, 0.3928, 0.9299], ["Nb", 0.1855, 0.2838, 0.4851], ["O", 0.8757, 0.3719, 0.3822], ["O", 0.1939, 0.2184, 0.4089], ["Nb", 0.3689, 0.0113, 0.7239], ["O", 0.9709, 0.9718, 0.8065], ["O", 0.7256, 0.4531, 0.8978], ["O", 0.7521, 0.9791, 0.7699], ["O", 0.5508, 0.8056, 0.6264], ["O", 0.7636, 0.4145, 0.968], ["O", 0.319, 0.8944, 0.5895], ["O", 0.7576, 0.5968, 0.7136], ["O", 0.7415, 0.0247, 0.9589], ["B", 0.1225, 0.133, 0.4244], ["Nb", 0.4635, 0.6676, 0.8145], ["O", 0.1075, 0.7559, 0.8251], ["Nb", 0.9706, 0.7148, 0.9129], ["O", 0.5526, 0.0728, 0.7234], ["O", 0.933, 0.3094, 0.8855], ["O", 0.4379, 0.753, 0.9591]]}, "definitions": "The barrier for holes is the channel's valence edge less the insulator's, and that for electrons is the insulator's conduction edge less the channel's. By our own rule, the glass's valence edge passes over one filled level for every 20 anions, which in oxides usually puts it 0.2 to 0.7 eV under the highest, and with nitrogen can put it further. Its conduction edge passes over up to as many empty levels that are spread over fewer than ten atoms.", "notes_on_the_results": {"why_null": "Most of this design's stacks have no gap, so charge can cross their interfaces and pin the line-up. The mean barriers are left null, as are those of each stack with no gap."}, "run_times": ["r²SCAN and HSE06 on the channel's crystal in our DFT code (8 atoms): 40 s on 16 vCPUs (AMD EPYC).", "melt, quench and vibrations of the glass with PET-MAD, 6 runs (102 atoms): 2,247 to 5,126 s each on 4 vCPUs (AMD EPYC).", "r²SCAN relaxation of the glass in our DFT code, 6 runs (102 atoms): 232 to 1,225 s each on 16 vCPUs (AMD EPYC, Intel Xeon).", "levels of the glass in our DFT code, once with HSE06 and twice with dielectric-dependent PBE0, 6 runs (102 atoms): 323 to 608 s each on 16 vCPUs (AMD EPYC, Intel Xeon).", "melt and quench of the insulator on the channel with PET-MAD, 10 runs (220 atoms): 597 to 1,780 s each on 16 vCPUs (AMD EPYC, Intel Xeon).", "r²SCAN relaxation of the stack in our DFT code, 10 runs (220 atoms): 299 to 1,077 s each on 16 vCPUs (AMD EPYC, Intel Xeon)."]}